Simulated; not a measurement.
{"formula": "Cs6Fe3Br14", "space_group": "P1", "property": "magnetic ground state among collinear orders", "method": {"name": "r²SCAN+U+rVV10 (U = 2.5 eV on Fe)", "program": "dft", "known_error": "On oxides and halides with a U in our tests, it told rightly whether a magnet has a net moment or is an antiferromagnet in 158 of 184, missed measured ordered moments by 0.3 μB on average, and gave an order to 10 of 11 that really have none. Its competing phases and elements may have used any of our builds. Put on one zero, their energies agreed within 0.13 meV per atom in nine of ten, but about one magnetic run in fifty ended in another state."}, "notes": ["The moments are spins alone, and a site's is that within a sphere whose radius is about 0.4 of its atom's shortest bond.", "A label such as Fe1 counts that element's sites, in the structure's order.", "In our tests on five chlorides and bromides, the gap in r²SCAN with a U was up to 1.5 eV too narrow.", "With a U, an order of the d orbitals can distort a crystal far more than it really does."], "caution": "Some of these results are doubtful; see the notes after them.", "structure": {"cell": {"a": 6.475, "b": 12.596, "c": 12.653, "alpha": 60.22, "beta": 89.46, "gamma": 89.6}, "sites": [["Cs", "1a", 0, 0, 0], ["Cs", "1a", 0.0015, 0.4873, 0.4099], ["Cs", "1a", 0.4468, 0.2242, 0.1362], ["Cs", "1a", 0.4508, 0.7279, 0.5372], ["Cs", "1a", 0.4705, 0.1254, 0.6299], ["Cs", "1a", 0.9975, 0.5941, 0.8937], ["Fe", "1a", 0.017, 0.0247, 0.434], ["Fe", "1a", 0.5361, 0.6916, 0.1035], ["Fe", "1a", 0.7233, 0.3595, 0.7686], ["Br", "1a", 0.1206, 0.895, 0.6494], ["Br", "1a", 0.1236, 0.9446, 0.2987], ["Br", "1a", 0.1263, 0.2376, 0.363], ["Br", "1a", 0.1711, 0.6907, 0.1029], ["Br", "1a", 0.4977, 0.4841, 0.8395], ["Br", "1a", 0.5012, 0.1648, 0.8912], ["Br", "1a", 0.5024, 0.4292, 0.5749], ["Br", "1a", 0.6386, 0.0249, 0.4282], ["Br", "1a", 0.6459, 0.7644, 0.2326], ["Br", "1a", 0.6485, 0.8228, 0.9022], ["Br", "1a", 0.6528, 0.4901, 0.1744], ["Br", "1a", 0.9423, 0.2916, 0.962], ["Br", "1a", 0.9439, 0.554, 0.6439], ["Br", "1a", 0.9516, 0.2358, 0.7004]], "relaxed_in": "r²SCAN+U+rVV10 (U = 2.5 eV on Fe)", "starting_structure": "a calculated one from the Alexandria database"}, "values": {"magnetic_order": "ferrimagnetic", "kind_of_order_is_decided_in_this_method": false, "net_moment_μB_per_formula_unit": 4.0, "magnetisation_T": 0.052, "site_moments_μB": {"Fe1": 3.55, "Fe2": -3.89, "Fe3": 4.04, "Br8": 0.03, "Br4": -0.12, "Br10": -0.14, "Br9": -0.14, "Br11": -0.14, "Br13": 0.1, "Br12": 0.1, "Br14": 0.1, "Br5": 0.09, "Br6": 0.1, "Br7": 0.1}, "list_of_orders": [{"order": "the ground state's order (spins opposed in none of the Fe1–Fe1 pairs at 6.47 Å, all of the Fe2–Fe3 pairs at 7.37 Å, all at 7.41 Å and none of the Fe1–Fe3 pairs at 7.52 Å)", "energy_meV_per_magnetic_atom": -0.6}, {"order": "spins opposed in none of the Fe1–Fe1 pairs at 6.47 Å, all of the Fe2–Fe3 pairs at 7.37 Å, half at 7.41 Å and all of the Fe1–Fe3 pairs at 7.52 Å", "energy_meV_per_magnetic_atom": -0.6}, {"order": "spins opposed in none of the Fe1–Fe1 pairs at 6.47 Å, none of the Fe2–Fe3 pairs at 7.37 Å, none at 7.41 Å and all of the Fe1–Fe3 pairs at 7.52 Å", "energy_meV_per_magnetic_atom": -0.6}, {"order": "spins opposed in all of the Fe1–Fe1 pairs at 6.47 Å, none of the Fe2–Fe3 pairs at 7.37 Å, none at 7.41 Å and none of the Fe1–Fe3 pairs at 7.52 Å", "energy_meV_per_magnetic_atom": -0.3}, {"order": "parallel spins", "energy_meV_per_magnetic_atom": 0}]}, "ground_state": {"method": "r²SCAN+U+rVV10", "program": "dft", "energy_above_hull_meV_per_atom": 52}, "notes_on_the_results": {"notes": ["By their coarse meshes of k-points, the list's energies can be several meV off.", "The lowest orders that were compared lie within 1 meV per magnetic atom of each other, so in this method the crystal would order only below about 10 K, if at all, unless other pairs of spins couple more strongly.", "The crystal's relaxation began in space group P3 with 23 atoms in the primitive cell, and didn't keep that symmetry.", "The magnetic order is undecided, since the lowest states are too close to rank with confidence. One of them has opposed spins and no net moment, and the values are for another. Spins are parallel out to 6.47 Å, and opposed in all of the Fe2–Fe3 pairs at 7.37 Å and in all at 7.41 Å.", "This is the lowest state found from 33 collinear starts. The list's distances and energies, per Fe, are from rougher runs with fewer k-points, on the structure relaxed from parallel spins. With the full k-points, and relaxed only where that promised a gain, this state lies 0.6 meV per Fe below parallel spins. Relaxing this order promised next to no gain, so its structure is the one to which the parallel start relaxed. In the rougher runs, an opposed order at −0.3 meV per Fe has a gap in r²SCAN+U+rVV10 that is 0.10 eV wider than parallel spins'. The list leaves out further states, from −0.5 up.", "The electrons with a U may settle in several states, and this is the lowest that a search found in this cell. The orbitals with a U have less symmetry than the starting structure, and the atoms were free to follow. A run that starts from free atoms' orbitals, with high parallel spins, ends instead in a metal. That lies 9 meV per atom above the lowest state that a search of the orbitals finds, with both on a starting guess that a learned potential had relaxed and DFT hadn't."]}}